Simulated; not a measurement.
{"material": "La2PI2", "space_group": "P-3m1 (164)", "method": "Plane-wave PAW DFT in our DFT code, on a perfect, fully ordered crystal, which may really be disordered, or stable only at another pressure or temperature. The main method, r²SCAN, relaxed it at 0 K within its space group, and searched its primitive cell for a lower electronic or magnetic state. Its Fermi surface is in r²SCAN, PBEsol, LAK (the meta-GGA of Lebeda, Aschebrock and Kümmel), HSE06 and r²SCAN with spin–orbit coupling, all from that structure and any moments, with no further search. Spin–orbit coupling is left out unless it's named. The interpolated bands were cut into sheets at a row of energies, for a thermal mean at 295 K, and Chambers's formula was summed over the electrons' semiclassical orbits on them, without magnetic breakdown. Except in any section on phonons, the scattering isn't calculated. Every state is assumed to have either the same mean free path λ or the same relaxation time, whose size then cancels from the weak-field Hall coefficient. The Hall tensors for assumed scattering in r²SCAN, PBEsol, LAK, HSE06 and r²SCAN with spin–orbit coupling, at 295 and 0 K, and any bands' parts of them, come instead from further runs, in which our own code summed the weak-field limit of Chambers's formula over the sheets' triangles, with no orbits. Those sheets were cut at the usual accuracy.", "definitions": "The Hall tensor R is that of E = (R B) × J, and is negative for electrons. Its mean is a third of its trace. The Hall density is 1/|eR|, from that mean, and counts the carriers only for a single round pocket. ρλ is the resistivity times an equal path, and its mean is that of the mean conductivity. The Hall mobility is the size of the mean R over the mean resistivity, so in an anisotropic metal it mixes directions. It's left out where the anisotropy is extreme, or puts it above the mobility for every choice of axes. The ballistic conductance is per area of the named plane. x lies along a, y in the plane of a and b, and z at right angles to both.", "tests": "Our tests, as shares of a Hall tensor's largest component (or of 0.5e-10 m³/C, if that is more), for assumed scattering: in the main method, finer meshes and sheets moved about 4,000 metals' tensors at 0 K by a median 0.3%, about one in 100 by over 10%, and the worst by 56%. Our own sum over the triangles stands in for the orbits where the usual sheets failed, where ρλ differs over tenfold between directions, or where the tensors at 0 and 295 K lie very far apart. In PBEsol, VASP with BoltzTraP2 repeated 131 cells of up to 8 atoms within a median 2.5% for equal paths and 5% for equal times, though a tenth were over about 20% off, and the worst 73%. The finer settings moved the mean transverse magnetoresistance at 100 T nm by a median 0.3% of itself and up to 20%, where it's over 0.001%. HSE06's k-mesh is twice as coarse as the others', and neither it nor the phonons' meshes were tested.", "lab_check": "Our Hall coefficients missed their lab check, which was fixed beforehand for equal paths. In 15 nonmagnetic compounds at room temperature, two of them silicides and none an aluminide, the main method's differed from the measured ones by a median 59%, with one sign wrong, and 5 of 14 elements' signs were wrong too. For equal times the compounds' differed by 57%, with no sign wrong. With the phonons' own scattering they differed by 39%, with no sign wrong, in the 14 that gave a value. Most of the measurements are of films or were read off figures, and three doubtful ones were left out. Other studies of three of our worst misses, which we looked for only afterwards, differ from those used by up to tenfold and lie nearer to ours, so these figures may overstate our errors up to twofold.", "doubts": ["Dispersion may matter to its structure, and was left out, so any weakly bound layers or chains may lie too far apart.", "Some of these results are doubtful; see the notes after them."], "with_the_phonons'_scattering": "Its phonons weren't calculated, so its stability is unchecked too.", "Hall_coefficient_at_295_K_for_assumed_scattering_1e-10_m3_C": {"r²SCAN": {"equal_mean_free_paths": {"field along a": -5.36, "field along c": -10.2, "mean": -6.97}, "equal_relaxation_times": {"field along a": -3.9, "field along c": -8.58, "mean": -5.46}}, "PBEsol": {"equal_mean_free_paths": {"field along a": -4.86, "field along c": -10.1, "mean": -6.61}, "equal_relaxation_times": {"field along a": -3.6, "field along c": -8.59, "mean": -5.26}}, "LAK": {"equal_mean_free_paths": {"field along a": -5.3, "field along c": -10.2, "mean": -6.92}, "equal_relaxation_times": {"field along a": -3.53, "field along c": -8.5, "mean": -5.19}}, "HSE06": {"equal_mean_free_paths": {"field along a": -5.62, "field along c": -10.2, "mean": -7.13}, "equal_relaxation_times": {"field along a": -3.16, "field along c": -8.49, "mean": -4.94}}, "r²SCAN with spin–orbit coupling": {"equal_mean_free_paths": {"field along a": -5.38, "field along c": -10.2, "mean": -6.98}, "equal_relaxation_times": {"field along a": -3.94, "field along c": -8.57, "mean": -5.49}}}, "its_mean_for_equal_paths": {"sign": "All 5 methods with a value have it negative, though they share that assumption.", "range_across_methods_1e-10_m3_C": 0.52, "as_percent_of_their_mean_size": 7.5}, "from_that_mean": {"r²SCAN": {"sign": "as of electrons", "Hall_density_1e22_per_cm3": 0.896, "Hall_density_per_atom": 0.33}, "PBEsol": {"sign": "as of electrons", "Hall_density_1e22_per_cm3": 0.944, "Hall_density_per_atom": 0.347}, "LAK": {"sign": "as of electrons", "Hall_density_1e22_per_cm3": 0.902, "Hall_density_per_atom": 0.332}, "HSE06": {"sign": "as of electrons", "Hall_density_1e22_per_cm3": 0.875, "Hall_density_per_atom": 0.322}, "r²SCAN with spin–orbit coupling": {"sign": "as of electrons", "Hall_density_1e22_per_cm3": 0.895, "Hall_density_per_atom": 0.329}}, "by_band_in_r²SCAN_for_equal_paths": {"about": "The bands near the Fermi level, upwards in energy, but for those with next to no part. Two that a screw axis sticks together on a face of the zone count as one.", "bands": [{"percent_of_the_conductivity": 100.0, "part_of_the_mean_Hall_coefficient_1e-10_m3_C": -6.97}]}, "magnetoresistance": {"about": "The rise of the resistivity in a field, in % and to no finer than 0.001, for equal paths. It depends only on the field times the path. A mean is over fields and currents along x, y and z. These values have no lab check.", "transverse_mean": {"r²SCAN": {"100 T nm": 0.52, "1000 T nm": 34.0}, "PBEsol": {"100 T nm": 0.52, "1000 T nm": 34.0}, "LAK": {"100 T nm": 0.52, "1000 T nm": 34.0}, "HSE06": {"100 T nm": 0.51, "1000 T nm": 34.0}, "r²SCAN with spin–orbit coupling": {"100 T nm": 0.52, "1000 T nm": 34.0}}, "longitudinal_mean": {"r²SCAN": {"100 T nm": 0.2, "1000 T nm": 14.0}, "PBEsol": {"100 T nm": 0.22, "1000 T nm": 14.0}, "LAK": {"100 T nm": 0.21, "1000 T nm": 13.0}, "HSE06": {"100 T nm": 0.2, "1000 T nm": 14.0}, "r²SCAN with spin–orbit coupling": {"100 T nm": 0.2, "1000 T nm": 14.0}}, "in_r²SCAN_at_100_T_nm": {"field along x": {"current along x": 0.004, "current along y": 0.004, "current along z": 1.5}, "field along y": {"current along x": 0.004, "current along y": 0.004, "current along z": 1.5}, "field along z": {"current along x": 0.067, "current along y": 0.067, "current along z": 0.6}}}, "Fermi_surface": {"r²SCAN": {"rho_lambda_1e-16_ohm_m2": {"along a": 25.6, "along c": 2040.0, "mean": 38.1}, "mean_speed_1e5_m_s": 5.19, "ballistic_conductance_1e15_S_m2": {"(0001)": 0.0273, "(10-10)": 0.248, "(11-20)": 0.251, "(10-11)": 0.236}}, "PBEsol": {"rho_lambda_1e-16_ohm_m2": {"along a": 25.5, "along c": 1740.0, "mean": 38.0}, "mean_speed_1e5_m_s": 4.94, "ballistic_conductance_1e15_S_m2": {"(0001)": 0.0296, "(10-10)": 0.249, "(11-20)": 0.252, "(10-11)": 0.236}}, "LAK": {"rho_lambda_1e-16_ohm_m2": {"along a": 25.6, "along c": 1810.0, "mean": 38.1}, "mean_speed_1e5_m_s": 5.25, "ballistic_conductance_1e15_S_m2": {"(0001)": 0.0288, "(10-10)": 0.248, "(11-20)": 0.252, "(10-11)": 0.236}}, "HSE06": {"rho_lambda_1e-16_ohm_m2": {"along a": 25.5, "along c": 2230.0, "mean": 38.0}, "mean_speed_1e5_m_s": 6.36, "ballistic_conductance_1e15_S_m2": {"(0001)": 0.0262, "(10-10)": 0.249, "(11-20)": 0.252, "(10-11)": 0.236}}, "r²SCAN with spin–orbit coupling": {"rho_lambda_1e-16_ohm_m2": {"along a": 25.6, "along c": 2010.0, "mean": 38.1}, "mean_speed_1e5_m_s": 5.2, "ballistic_conductance_1e15_S_m2": {"(0001)": 0.0274, "(10-10)": 0.248, "(11-20)": 0.251, "(10-11)": 0.236}}}, "at_0_K": {"Hall_coefficient_1e-10_m3_C": {"r²SCAN": {"equal_mean_free_paths": {"field along a": -5.98, "field along c": -10.2, "mean": -7.38}, "equal_relaxation_times": {"field along a": -4.54, "field along c": -8.58, "mean": -5.89}}}, "largest_change_of_a_component_with_finer_meshes_and_sheets_in_r²SCAN": {"equal_mean_free_paths": {"1e-10_m3_C": 0.029, "percent_of_the_largest_component": 0.3}, "equal_relaxation_times": {"1e-10_m3_C": 0.006, "percent_of_the_largest_component": 0.1}}}, "copper_calculated_likewise": {"Hall_coefficient_at_295_K_1e-10_m3_C": {"with_the_phonons'_scattering": {"r²SCAN": -0.399, "PBEsol": -0.389, "RPBE": -0.477}, "equal_mean_free_paths": {"r²SCAN": -0.357, "PBEsol": -0.358, "LAK": -0.35, "HSE06": -0.375}, "equal_relaxation_times": {"r²SCAN": -0.452, "PBEsol": -0.453, "LAK": -0.444, "HSE06": -0.472}}, "transverse_magnetoresistance_at_100_T_nm_percent": {"r²SCAN": 0.027, "PBEsol": 0.027, "LAK": 0.027, "HSE06": 0.028}}, "structure_in_r²SCAN": {"conventional_cell": {"lengths_A": [4.3522, 4.3522, 11.2117], "angles_deg": [90.0, 90.0, 120.0]}, "primitive_vectors_A": [[4.3522, 0.0, 0.0], [-2.1761, 3.7691, 0.0], [0.0, 0.0, 11.2117]], "fractional_sites": [["La", 0.3333, 0.6667, 0.1437], ["La", 0.6667, 0.3333, 0.8563], ["P", 0.0, 0.0, 0.0], ["I", 0.3333, 0.6667, 0.6661], ["I", 0.6667, 0.3333, 0.3339]]}, "notes_on_the_results": {"doubts": ["In r²SCAN its ρλ differs 80-fold between directions, so a polycrystal's Hall coefficient can lie far from this mean.", "In r²SCAN, PBEsol, LAK, HSE06 and r²SCAN with spin–orbit coupling it conducts so poorly in some direction that the Hall components with the current or the Hall voltage along it, and so their mean, may be numerically unsure."]}, "run_times": ["r²SCAN relaxation of the crystal, with a search for lower electronic states, in our DFT code (5 atoms): 131 s on 32 vCPUs (AMD EPYC 9755).", "r²SCAN Fermi sheets at 295 K, with their orbits in a magnetic field, in our DFT code (5 atoms): 32 s on 16 vCPUs (Intel Xeon).", "r²SCAN Fermi sheets at 0 K, with their orbits in a magnetic field, in our DFT code, 2 runs (5 atoms): 17 to 24 s each on 16 vCPUs (AMD EPYC, AMD EPYC 9755).", "PBEsol Fermi sheets at 295 K, with their orbits in a magnetic field, in our DFT code (5 atoms): 26 s on 16 vCPUs (Intel Xeon).", "LAK Fermi sheets at 295 K, with their orbits in a magnetic field, in our DFT code (5 atoms): 43 s on 16 vCPUs (Intel Xeon).", "HSE06 Fermi sheets at 295 K, with their orbits in a magnetic field, in our DFT code (5 atoms): 90 s on 16 vCPUs (Intel Xeon).", "r²SCAN with spin–orbit coupling Fermi sheets at 295 K, with their orbits in a magnetic field, in our DFT code (5 atoms): 45 s on 16 vCPUs (Intel Xeon).", "r²SCAN Fermi sheets at 295 K, for the sum over their triangles, in our DFT code (5 atoms): 26 s on 16 vCPUs (AMD EPYC).", "PBEsol Fermi sheets at 295 K, for the sum over their triangles, in our DFT code (5 atoms): 56 s on 16 vCPUs (Intel Xeon).", "LAK Fermi sheets at 295 K, for the sum over their triangles, in our DFT code (5 atoms): 72 s on 16 vCPUs (Intel Xeon).", "HSE06 Fermi sheets at 295 K, for the sum over their triangles, in our DFT code (5 atoms): 64 s on 16 vCPUs (AMD EPYC).", "r²SCAN with spin–orbit coupling Fermi sheets at 295 K, for the sum over their triangles, in our DFT code (5 atoms): 211 s on 16 vCPUs (Intel Xeon).", "r²SCAN Fermi sheets at 0 K, for the sum over their triangles, in our DFT code (5 atoms): 34 s on 16 vCPUs (Intel Xeon)."]}